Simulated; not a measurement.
{"formula": "Li3PO4", "space_group": "Pmn2_1", "property": "electronic permittivity and Born charges", "method": {"name": "HSE06 perturbation theory, with the ions held, on the structure from r²SCAN", "program": "dft", "known_error": "In our tests of HSE06 on 19 crystals without moments, the electronic permittivity was typically 2% from the measured one, and at worst 35% too low."}, "notes": ["The indices and the reflectance, at normal incidence, hold well below the gap and above the vibrations, and the polarisability is by Clausius and Mossotti's relation. A single permittivity is a mean over directions, and the single index and the reflectance follow from the mean electronic permittivity. The principal indices are listed lowest first, and the birefringence is their spread.", "Tensors have x along a and y in the plane of a and b, and a Born tensor is that of the atom at its site's listed position, with a row for each direction of the field. An element's sites are numbered in the structure's order.", "The structure's stability wasn't tested in HSE06.", "The remaining notes are on the crystal's structure and ground state.", "The gap in r²SCAN is typically 20 to 30% too narrow, by our tests."], "structure": {"cell": {"a": 6.086, "b": 5.213, "c": 4.83}, "sites": [["Li", "2a", 0, 0.1581, 0], ["Li", "4b", 0.2473, 0.3272, 0.5009], ["P", "2a", 0, 0.8254, 0.509], ["O", "2a", 0, 0.1065, 0.4072], ["O", "2a", 0, 0.8198, 0.8285], ["O", "4b", 0.2082, 0.6865, 0.4026]], "relaxed_in": "r²SCAN", "starting_structure": "a measured one from the Crystallography Open Database"}, "values": {"electronic_permittivity": 2.4, "refractive_index": 1.55, "principal_refractive_indices": [1.544, 1.55, 1.557], "birefringence": 0.013, "reflectance_below_the_gap": 0.047, "electronic_polarisability_Å3_per_formula_unit": 5.83, "electronic_permittivity_tensor": [[2.4, 0, 0], [0, 2.38, 0], [0, 0, 2.42]], "born_charges_e": [{"site": "Li1", "mean": 1.06, "tensor": [[1.16, 0, 0], [0, 0.93, -0.01], [0, 0.09, 1.08]]}, {"site": "Li2", "mean": 1.04, "tensor": [[0.96, -0.07, 0.05], [0.04, 1.1, -0.01], [-0.07, 0.05, 1.05]]}, {"site": "P", "mean": 3.18, "tensor": [[3.25, 0, 0], [0, 3.03, 0.01], [0, -0.01, 3.24]]}, {"site": "O1", "mean": -1.57, "tensor": [[-1.29, 0, 0], [0, -2.04, 0.27], [0, 0.27, -1.39]]}, {"site": "O2", "mean": -1.56, "tensor": [[-1.28, 0, 0], [0, -1.17, 0], [0, 0.01, -2.24]]}, {"site": "O3", "mean": -1.59, "tensor": [[-1.89, 0.39, 0.27], [0.32, -1.48, -0.14], [0.28, -0.13, -1.39]]}]}, "measured": ["Measured: refractive index 1.55 (at 589 nm, least principal value, optical mineralogy).", "Measured: refractive index 1.567 (lithiophosphate, at 589 nm, greatest principal value)."], "ground_state": {"method": "r²SCAN", "program": "dft", "energy_above_hull_meV_per_atom": 0, "magnetic_order": "none"}, "run_times": {"this_property": ["HSE06 single point (16 atoms, 3×3×3 k-mesh): 10 s on 16 vCPUs (AMD EPYC).", "HSE06 DFPT permittivity and Born charges with their ground state (16 atoms, 3×3×3 k-mesh, further k-points of its own for the field's response): 29 s on 16 vCPUs (AMD EPYC).", "Together these used 10 vCPU-minutes."]}}